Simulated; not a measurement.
{"formula": "LiCrO2", "space_group": "R-3m", "property": "band gap", "method": {"name": "HSE06, without phonons or spin–orbit coupling", "program": "dft", "known_error": "In our tests on 44 magnetic insulators of 3d metals, HSE06 missed the measured gap, mostly an edge of absorption, by 0.7 eV on average, and was usually too wide."}, "notes": ["Whether the gap is direct is judged in the zone of the magnetic cell, which is 4 times as large as the crystal's primitive cell and folds its bands.", "Excitations within a partly filled d shell can absorb light far below this gap.", "The remaining notes are on the crystal's structure and ground state.", "r²SCAN+U can choose the wrong magnetic order, or give one to a crystal that really has none."], "caution": "The crystal's structure or ground state is in some doubt; see the notes after the results.", "values": {"band_gap_eV": 4.97, "gap_type": "indirect", "least_direct_gap_eV": 5.0, "sizes_of_the_largest_moments_within_atomic_spheres_μB": {"Cr": 2.44}}, "measured": ["Measured: ordered moment 2.68 μB (for Cr, neutron diffraction).", "Measured: ordered moment 2.68 μB (for Cr, give or take 0.13)."], "structure": {"cell": {"a": 2.9, "c": 14.382}, "sites": [["Li", "3a", 0, 0, 0], ["Cr", "3b", 0, 0, 0.5], ["O", "6c", 0, 0, 0.2424]], "relaxed_in": "r²SCAN+U (U = 1 eV on Cr)", "starting_structure": "a measured one from the Crystallography Open Database"}, "ground_state": {"method": "r²SCAN+U", "program": "dft", "energy_above_hull_meV_per_atom": 0, "band_gap_eV": 3.45, "magnetic_order": "antiferromagnetic"}, "notes_on_the_results": {"notes": ["The remaining notes are on the crystal's structure and ground state.", "A non-collinear magnetic order, of which none was calculated, is likely to be lower.", "In its magnetic order, a distortion strains the crystal by up to 0.3% and shifts atoms by up to 0.02 Å, which is averaged out in the structure that is given."]}, "run_times": {"this_property": ["HSE06 single point with band energies (16 atoms, 40 k-points, bands at 9 k-points, spin-polarised): 17 s on 16 vCPUs (AMD EPYC)."]}}